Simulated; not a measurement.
{"formula": "Rh2AuZn3", "space_group": "P4/mmm", "property": "Mössbauer parameters", "of": {"nucleus": "197Au"}, "method": {"name": "r²SCAN", "program": "dft", "known_error": "Those of linear gold(I) were 11 to 38% too small, and those of square-planar gold(III) up to 1.9 mm/s off, most of all where the measured one is near zero."}, "notes": ["Spin–orbit coupling is left out, which can move the gradients at and beside Au. In our tests it moved some heavy elements' by next to nothing, and Bi's in Bi₂Se₃ by over half."], "values": {"sites": {"Au": {"isomer_shift_mm_per_s": null, "quadrupole_splitting_mm_per_s": -2.03, "Vzz_1e21_V_per_m2": -19.2, "asymmetry": 0, "Vzz_axis": "along c (towards a neighbouring Rh)"}}}, "structure": {"cell": {"a": 3.081, "c": 8.855}, "sites": [["Rh", "2g", 0, 0, 0.3356], ["Au", "1a", 0, 0, 0], ["Zn", "1d", 0.5, 0.5, 0.5], ["Zn", "2h", 0.5, 0.5, 0.1843]], "relaxed_in": "r²SCAN", "starting_structure": "a calculated one from the Alexandria database"}, "ground_state": {"method": "r²SCAN", "program": "dft", "energy_above_hull_meV_per_atom": 21, "magnetic_order": "none"}, "notes_on_the_results": {"notes": ["The parameters are for atoms at rest. Velocities are for the γ ray of 77.3 keV. The splitting has the sign of eQVzz, for the ground level's tabulated quadrupole moment Q of +547 mb (Stone, IAEA, INDC(NDS)-0833, 2021).", "At Au the isomer shift comes out as +1.88 mm/s.", "By Löwdin's projections in the DFT code, Au's d orbitals hold 9.78 electrons, and dxy + dx²−y² − (dxz + dyz)/2 − dz² is +0.02, with z along the axis of Vzz. These counts move charge from anions to cations, so they compare only between sites with like neighbours, and to about 0.03 electron. A positive imbalance makes Vzz more positive, but uneven p orbitals, which aren't counted, often outweigh it.", "The isomer shift is against a source in Pt, from the density at the nucleus by a straight line that is fitted to the measured shifts of 12 sites. It misses those by nearly a fifth of their range, so the shift isn't given as a value.", "The remaining notes are on the crystal's structure and ground state.", "The crystal lies 21 meV per atom above another structure of this formula, one built by analogy with a form of Rh₂AgZn₃, in space group Cmmm."]}, "run_times": {"this_property": ["r²SCAN single point with electric field gradients (6 atoms, 4,732 k-points): 58 s on 4 vCPUs (Intel Xeon).", "r²SCAN single point with electric field gradients on a coarser k-mesh as a check (6 atoms, 2,250 k-points): 25 s on 4 vCPUs (Intel Xeon).", "r²SCAN single point (6 atoms, 1,014 k-points): 24 s on 4 vCPUs (Intel Xeon).", "Together these used 7.1 vCPU-minutes."]}}